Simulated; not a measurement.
{"formula": "Ba2AuPaTe5", "space_group": "Cmc2_1", "property": "Bader charges", "method": {"name": "r²SCAN+rVV10, with Bader's analysis of the density", "program": "our DFT code", "known_error": "In our tests on over 100 crystals, our DFT code's and VASP's mean charges of an element differed by 0.01 e in the median, and by about 0.3 e at most, in perchlorates, where our DFT code's match a calculation with all the electrons."}, "notes": ["Sites are numbered by element in the order of the structure's list, and are given only where an element's atoms differ by 0.05 e or more.", "A Bader charge is not an oxidation state: in a salt it's usually smaller, and in an alloy it also counts how the atoms share the space.", "Our own script averages the atoms' charges, and gives any maximum of the density on a bond between two like atoms of a non-metal or metalloid to those atoms.", "The values leave out spin–orbit coupling.", "The remaining notes are on the crystal's structure and ground state.", "Few compounds of Pa have been made, so a missing competing phase is likelier than usual.", "The ground state's band edges weren't searched for again with spin–orbit coupling, so its gap with that may be too wide. The ground state's two gaps alone don't show whether spin–orbit coupling has inverted the bands.", "Without spin–orbit coupling, a narrow gap in r²SCAN+rVV10 of a compound of Sb, Te, Hg or Tl can be too wide as well as too narrow.", "With spin–orbit coupling a gap in r²SCAN+rVV10 is usually too narrow, unless the bands are inverted, so it needn't be nearer the real one than the gap without."], "structure": {"cell": {"a": 4.534, "b": 19.788, "c": 13.886}, "sites": [["Ba", "4a", 0, 0.1101, 0], ["Ba", "4a", 0, 0.1202, 0.3636], ["Au", "4a", 0, 0.4267, 0.0929], ["Pa", "4a", 0, 0.1906, 0.6824], ["Te", "4a", 0, 0.0429, 0.6985], ["Te", "4a", 0, 0.2935, 0.0333], ["Te", "4a", 0, 0.3034, 0.3304], ["Te", "4a", 0, 0.3428, 0.6808], ["Te", "4a", 0, 0.4982, 0.9227]], "relaxed_in": "r²SCAN+rVV10", "starting_structure": "a calculated one from the Alexandria database"}, "values": {"mean_charges_e": {"Ba": 1.39, "Au": -0.43, "Pa": 1.89, "Te": -0.85}, "charges_of_unlike_sites_e": {"Te1": -0.39, "Te2": -0.81, "Te3": -1.01, "Te4": -1.11, "Te5": -0.92}, "mean_basin_volumes_Å3": {"Ba": 28.2, "Au": 26.7, "Pa": 22.2, "Te": 41.2}}, "ground_state": {"method": "r²SCAN+rVV10", "program": "our DFT code", "energy_above_hull_meV_per_atom": 0, "magnetic_order": "none"}, "run_times": {"this_property": ["Our DFT code, r²SCAN+rVV10 single point with Bader charges (18 atoms, 81 k-points): 59 s on 16 vCPUs (AMD EPYC)."]}}